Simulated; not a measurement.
{"series": "Al(acac)(CH3)* (acac is acetylacetonate, C5H7O2), on the clean faces of conductors", "what_changes": "the face", "about": "These values are gathered from the members' own records, and the series may have further members that aren't given here. A pair of members is compared in the methods that have both. The methods disagree on it if two put it in opposite orders, each by more than any stated margin, and it's otherwise too close to tell if one is within that margin. Signs are counted likewise. A percentage is null where the mean size is within the margin. Agreement between methods doesn't show that they're right.", "quantities": [{"quantity": "the energy of Al(solid) + 6 CH4(g) + 2 H2O(g) → Al(acac)(CH3)* + 9 H2(g), in eV", "methods_and_checks": ["Plane-wave PAW DFT. rev-vdW-DF2 made the structures and vibrations, from starts that learned potentials proposed, and r²SCAN+rVV10, optB88-vdW and RPBE are single points on those structures. optB88-vdW is close kin to rev-vdW-DF2, so their agreement shows little, and RPBE has no dispersion, so it binds large fragments too weakly. A star marks what is adsorbed. Each fragment is alone in its cell on a clean face, where a film that grows is crowded and rough. Energies are electronic, with no zero-point energy unless they say so. Against 9 binding energies of H, O and small molecules on Ru, Rh and Ir, derived from measurements, the mean absolute error was 0.33 eV (29% of the mean size) in rev-vdW-DF2, 0.49 (43%) in r²SCAN+rVV10, 0.33 (29%) in optB88-vdW and 0.29 (25%) in RPBE. In rev-vdW-DF2, all of them were too strong. RPBE's error is mostly that of NH₃ and two alkanes, which it binds too weakly or not at all. In rev-vdW-DF2, 7 differences between them of over 0.2 eV (0.61 on average) were 25% off, and 100% had the right sign. So rev-vdW-DF2 missed our pass mark (0.2 eV and 25%, with differences under 50% off and 85% right in sign). Trends between faces are barely tested. No measured case had a halogen, a precursor or a large ligand, or was on Mo or a compound. In all 26 whole reactions that were checked against tabulated enthalpies (of metal halides, carbonyls and RuO₄), all four methods put the way from the gaseous precursor to the film too far uphill, by a mean 1.6 to 1.9 eV a molecule (47% to 57% of the mean size). Their spread doesn't show this error, and how it's shared among the steps is unknown."], "members": [{"member": "Al₃Sc(111)", "note": "In DFT 1 of its 5 starts didn't stay whole, and the lowest of those became Al(CH3CCHC(CH3)O)(CH3)* + O*, so this minimum may be a high and short-lived one, whose energy is no guide to how strongly the face binds it.", "rev-vdW-DF2": 2.84, "r²SCAN+rVV10": 3.45, "optB88-vdW": 2.4, "RPBE": 5.47}, {"member": "CoAl(110)", "note": "It had the program's warning on its electronic state: unconfirmed nonmagnetic state.", "rev-vdW-DF2": 2.08, "r²SCAN+rVV10": 2.51, "optB88-vdW": 1.81, "RPBE": 5.09}, {"member": "Cu(111)", "rev-vdW-DF2": 2.96, "r²SCAN+rVV10": 3.38, "optB88-vdW": 2.49, "RPBE": 5.25}, {"member": "IrAl(110)", "rev-vdW-DF2": 1.75, "r²SCAN+rVV10": 2.1, "optB88-vdW": 1.47, "RPBE": 4.75}, {"member": "Mo(110)", "rev-vdW-DF2": 1.21, "r²SCAN+rVV10": 1.51, "optB88-vdW": 1.04, "RPBE": 4.36}, {"member": "Mo(111)", "rev-vdW-DF2": 0.88, "r²SCAN+rVV10": 1.08, "optB88-vdW": 0.72, "RPBE": 3.86}, {"member": "Mo(321)", "rev-vdW-DF2": 0.99, "r²SCAN+rVV10": 1.24, "optB88-vdW": 0.73, "RPBE": 3.85}, {"member": "Ni(111)", "rev-vdW-DF2": 2.36, "r²SCAN+rVV10": 2.75, "optB88-vdW": 2.04, "RPBE": 5.55}, {"member": "NiAl(100)", "rev-vdW-DF2": 1.12, "r²SCAN+rVV10": 1.52, "optB88-vdW": 0.6, "RPBE": 3.86}, {"member": "NiAl(110)", "rev-vdW-DF2": 2.85, "r²SCAN+rVV10": 3.36, "optB88-vdW": 2.43, "RPBE": 5.03}, {"member": "Ni₂Al₃(10-11)", "rev-vdW-DF2": 1.81, "r²SCAN+rVV10": 2.36, "optB88-vdW": 1.34, "RPBE": 4.3}, {"member": "Pt(111)", "rev-vdW-DF2": 1.61, "r²SCAN+rVV10": 1.81, "optB88-vdW": 1.24, "RPBE": 4.15}, {"member": "Rh(100)", "rev-vdW-DF2": 1.38, "r²SCAN+rVV10": 1.53, "optB88-vdW": 1.1, "RPBE": 4.54}, {"member": "Rh(111)", "rev-vdW-DF2": 1.76, "r²SCAN+rVV10": 1.93, "optB88-vdW": 1.47, "RPBE": 4.98}, {"member": "Rh(211)", "rev-vdW-DF2": 1.14, "r²SCAN+rVV10": 1.23, "optB88-vdW": 0.94, "RPBE": 4.27}, {"member": "RhAl(110)", "rev-vdW-DF2": 2.18, "r²SCAN+rVV10": 2.6, "optB88-vdW": 1.88, "RPBE": 5.17}, {"member": "Ru(0001)", "rev-vdW-DF2": 1.64, "r²SCAN+rVV10": 1.89, "optB88-vdW": 1.4, "RPBE": 4.88}, {"member": "Ru(10-11)", "rev-vdW-DF2": 1.2, "r²SCAN+rVV10": 1.46, "optB88-vdW": 0.92, "RPBE": 4.32}, {"member": "Ru(10-15)", "note": "In DFT 1 of its 5 starts didn't stay whole, and the lowest of those became Al(acac)* + CH3*, so this minimum may be a high and short-lived one, whose energy is no guide to how strongly the face binds it.", "rev-vdW-DF2": 1.11, "r²SCAN+rVV10": 1.25, "optB88-vdW": 0.94, "RPBE": 4.4}, {"member": "RuAl(100)", "rev-vdW-DF2": 1.93, "r²SCAN+rVV10": 2.57, "optB88-vdW": 1.47, "RPBE": 4.46}, {"member": "RuAl(110)", "rev-vdW-DF2": 1.87, "r²SCAN+rVV10": 2.22, "optB88-vdW": 1.67, "RPBE": 5.04}, {"member": "η₂-CuAl(001)", "rev-vdW-DF2": 1.96, "r²SCAN+rVV10": 2.5, "optB88-vdW": 1.44, "RPBE": 4.51}, {"member": "θ-CuAl₂(001)", "rev-vdW-DF2": 2.39, "r²SCAN+rVV10": 2.96, "optB88-vdW": 1.91, "RPBE": 4.8}, {"member": "θ-CuAl₂(101)", "rev-vdW-DF2": 2.78, "r²SCAN+rVV10": 3.26, "optB88-vdW": 2.32, "RPBE": 5.37}], "agreement": {"margin": 0.05, "all methods but RPBE": {"on_each_member's_sign": {"agree": 24, "disagree": 0}, "on_each_pair's_order": {"agree": 238, "disagree": 14, "too_close_to_tell": 24}}, "all methods": {"on_each_member's_sign": {"agree": 24, "disagree": 0}, "on_each_pair's_order": {"agree": 207, "disagree": 45, "too_close_to_tell": 24}}, "r²SCAN+rVV10 against rev-vdW-DF2": {"on_each_member's_sign": {"agree": 24, "disagree": 0}, "on_each_pair's_order": {"agree": 253, "disagree": 4, "too_close_to_tell": 19}, "mean_difference": 0.361, "mean_absolute_difference_as_percent_of_the_mean_size": 19.8, "mean_absolute_difference_in_changes_between_members_as_percent_of_their_mean_size": 25.7}, "optB88-vdW against rev-vdW-DF2": {"on_each_member's_sign": {"agree": 24, "disagree": 0}, "on_each_pair's_order": {"agree": 251, "disagree": 6, "too_close_to_tell": 19}, "mean_difference": -0.335, "mean_absolute_difference_as_percent_of_the_mean_size": 18.3, "mean_absolute_difference_in_changes_between_members_as_percent_of_their_mean_size": 18.9}, "RPBE against rev-vdW-DF2": {"on_each_member's_sign": {"agree": 24, "disagree": 0}, "on_each_pair's_order": {"agree": 219, "disagree": 35, "too_close_to_tell": 22}, "mean_difference": 2.85, "mean_absolute_difference_as_percent_of_the_mean_size": 156.3, "mean_absolute_difference_in_changes_between_members_as_percent_of_their_mean_size": 52.7}}}]}